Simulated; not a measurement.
{"formula": "Sr2CeUO6", "space_group": "P2_1/c", "property": "relaxed structure and formation energy", "method": {"name": "r²SCAN+U (U = 1 eV on Ce and 1 eV on uranium)", "program": "dft", "known_error": "On oxides and halides of Ce and uranium in our tests, it missed measured formation enthalpies by 0.04 eV per atom on average."}, "notes": ["A learned potential took the relaxation's first steps, and DFT finished it. No distortion of lower symmetry was looked for, except any that an order of spins or orbitals brings, so the crystal may be unstable against one.", "The values with spin–orbit coupling rest on a further run, with no atom moved and the spins started along c. All the others leave it out.", "The hull is built from a list of measured and predicted phases of these elements, in the same method. Most of those were relaxed by a learned potential and then loosely by DFT, which in a few left the potential's cell as it was.", "The energies of the metals with a U, and of O₂, F₂ and Cl₂, each have a shift that is fitted to measured formation enthalpies.", "A label such as O1 counts that element's sites, in the structure's order.", "Our list of phases has no other structure of this formula, so none was compared.", "The moments on uranium are the spins alone, without the orbital moment, which opposes the spin and is usually as large or larger. The real moments on uranium, and their order, may be quite different, or they may vanish.", "Uranium has no stable isotope, so this crystal is radioactive.", "The electrons with a U may settle in several states, and this is the lowest that a search found in this cell. The moment on Ce is the spin alone, without the orbital moment, which opposes the spin and is usually larger.", "The formation energy isn't corrected for spin–orbit coupling.", "In our tests on UO₂, CeO₂ and CeF₃, the gap in r²SCAN+U was about 1 to 3 eV too narrow (against the measured gaps in Chen and Kaltsoyannis, J. Phys. Chem. C 126, 11426, 2022; Lukens et al., Chemical Science, 2023; and Itoh et al., Journal of Luminescence, 2009).", "With spin–orbit coupling a gap in r²SCAN+U is usually too narrow, so it needn't be nearer the real one than the gap without.", "r²SCAN+U can choose the wrong magnetic order, or give one to a crystal that really has none."], "structure": {"cell": {"a": 6.026, "b": 6.212, "c": 10.532, "beta": 124.87}, "sites": [["Sr", "4e", 0.2616, 0.0484, 0.7478], ["Ce", "2a", 0, 0, 0], ["U", "2d", 0.5, 0, 0.5], ["O", "4e", 0.1516, 0.0506, 0.2639], ["O", "4e", 0.2665, 0.6876, 0.0552], ["O", "4e", 0.3805, 0.214, 0.0661]], "relaxed_in": "r²SCAN+U (U = 1 eV on Ce and 1 eV on uranium)", "before_relaxation": {"source": "a calculated one from the Alexandria database", "space_group": "P2_1/c", "cell": {"a": 6.054, "b": 6.219, "c": 10.568, "beta": 124.88}, "sites": [["Sr", "4e", 0.2612, 0.0457, 0.7484], ["Ce", "2a", 0, 0, 0], ["U", "2d", 0.5, 0, 0.5], ["O", "4e", 0.1521, 0.0466, 0.2602], ["O", "4e", 0.2655, 0.6926, 0.0545], ["O", "4e", 0.3704, 0.2121, 0.0624]]}}, "values": {"formation_energy_eV_per_atom": -3.55, "energy_above_hull_meV_per_atom": 0, "band_gap_eV": 1.12, "gap_is_direct": false, "least_direct_gap_eV": 1.26, "density_g_per_cm3": 6.67, "volume_Å3_per_atom": 16.17, "magnetic_order": "ferrimagnetic", "kind_of_order_is_decided_in_this_method": true, "net_moment_μB_per_formula_unit": 0.0, "band_gap_with_spin_orbit_eV": 0.98, "dimensions_of_bonding": 3, "is_polar": false, "nearest_neighbours_Å": {"U–O": 2.15, "Ce–O": 2.37, "Sr–O": 2.5}, "neighbours": {"Sr": "8 O at 2.50 to 3.17 Å [1 more O at 3.66 Å]", "Ce": "6 O (2 at 2.37, 2 at 2.38 and 2 at 2.40 Å) [CeO₆ octahedron, angles 86 to 94°]", "U": "6 O (2 at 2.15, 2 at 2.17 and 2 at 2.18 Å) [UO₆ octahedron]", "O1": "1 U at 2.17 Å, 1 Ce at 2.40 Å and 2 Sr at 2.50 and 2.61 Å", "O2": "1 U at 2.15 Å, 1 Ce at 2.37 Å and 3 Sr (1 at 2.52, 1 at 2.89 and 1 at 3.07 Å)", "O3": "1 U at 2.18 Å, 1 Ce at 2.38 Å and 3 Sr (1 at 2.51, 1 at 2.81 and 1 at 3.17 Å)"}, "shortest_distances_of_other_pairs_Å": {"Sr–Ce": 3.53, "Sr–U": 3.55}, "lowest_mixture_of_other_formulas": [{"formula": "Sr4U2O9", "space_group": "P2_1/c", "share_of_atoms": 0.5, "formation_energy_eV_per_atom": -3.45, "structure_is_from": "the Materials Project"}, {"formula": "Ce6UO12", "space_group": "R-3", "share_of_atoms": 0.317, "formation_energy_eV_per_atom": -3.847, "structure_is_by_analogy": true}, {"formula": "Sr2UO4", "space_group": "Pbam", "share_of_atoms": 0.117, "formation_energy_eV_per_atom": -3.373, "structure_is_from": "Alexandria"}, {"formula": "SrO", "space_group": "Fm-3m", "share_of_atoms": 0.067, "formation_energy_eV_per_atom": -3.05, "structure_is_from": "the Materials Project"}], "energy_above_that_mixture_meV_per_atom": -10}, "notes_on_the_results": {"notes": ["Through its 8 O, Sr shares faces with 1 Ce and 1 U, edges with 4 Sr, 2 Ce and 2 U, and corners with 6 Sr, 1 Ce and 1 U. Through its 6 O, Ce shares faces with 2 Sr, edges with 4 Sr, and corners with 2 Sr and 6 U. Through its 6 O, U shares faces with 2 Sr, edges with 4 Sr, and corners with 2 Sr and 6 Ce.", "The formation energy is relative to fcc Sr (ferromagnetic in r²SCAN, unlike the real metal; the moments lower that metal by about 8 meV per Sr atom), Ce's fitted energy, uranium's fitted energy and O₂'s fitted energy.", "The relaxed crystal is itself among the listed phases, one from Alexandria.", "Occupations of the f shells' natural orbitals, out of 1 for each spin, with U = 1 eV on Ce and 1 eV on uranium: Ce, majority 0.99, 0.04 × 2, 0.03, 0.01 × 3 and minority 0.03 × 3, 0.01 × 3, 0.00; U, majority 1.00, 0.24, 0.23, 0.22, 0.08 × 2, 0.07 and minority 0.18, 0.17 × 2, 0.08 × 2, 0.07, 0.00. These 5f orbitals are found without spin–orbit coupling, which would mix them, so the real states are combinations of them.", "The band gap runs from the top of the valence bands at Γ in the spin of the positive moments to the bottom of the conduction bands at the zone-boundary point k = (0.5, 0, 0) in the other. The least direct gap within one spin lies at the zone-boundary point k = (0.5, 0, 0). Here k is in the reciprocal axes of the conventional cell."]}, "run_times": {"relaxation_and_ground_state": ["The learned potential PET-OMat, first guess at the structure, which DFT may not use (20 atoms): 8 s on 4 vCPUs (Intel Xeon).", "r²SCAN+U single point, 10 runs (20 atoms): from 42 s (24 k-points, light settings) to 3.2 min (36 k-points, spin-polarised) on 4 vCPUs (Intel Xeon), summing to 16 min.", "r²SCAN+U single point, 22 runs (spin-polarised): from 23 s (40 atoms, 12 k-points, light settings) to 7.2 min (40 atoms, 60 k-points) on 16 vCPUs, summing to 32 min.", "r²SCAN+U search for the lowest filling of the orbitals, 2 runs (20 atoms, 8 k-points, spin-polarised, light settings): 48 s to 4.5 min each on 4 vCPUs (Intel Xeon).", "r²SCAN+U relaxation (20 atoms, 75 k-points, spin-polarised, 6 steps): 6.3 min on 16 vCPUs (Intel Xeon).", "r²SCAN+U single point with band energies, 4 runs (20 atoms, spin-polarised): from 33 s (24 k-points, bands at 16 k-points) to 2.8 min (120 k-points, bands at 92 k-points) on 16 vCPUs, summing to 7.0 min.", "r²SCAN+U+SOC single point with band energies, 2 runs (20 atoms, 24 k-points): 3.4 min (bands at 16 k-points) and 14 min (with a search for the band edges over many further k-points) on 16 vCPUs.", "Together these used 18 vCPU-hours."]}}